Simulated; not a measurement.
{"formula": "SrYIn6", "space_group": "P4/mmm", "property": "orbital make-up of the electronic states", "method": {"name": "r²SCAN, with Löwdin's projections of the states", "program": "our DFT code", "known_error": "In our tests on 61 crystals, our DFT code and VASP agreed within 0.05 eV on a centre and 1 point on a share nine times in ten, but another choice of orbitals often changes a share by 10 to 60% of itself, and typically moves a centre by 0.1 eV, or by 0.3 for an early metal's d and 0.7 for a metal's p."}, "notes": ["Our DFT code projects the states on free atoms' orbitals, made orthogonal by Löwdin's method, and our own script averages over energy, so counts and shares are approximate.", "A shell's centre is the mean energy of the middle 80% of its filled states, over all its element's atoms, and its marks are the means around their 10% and 90% points. Its count includes its share of the bonds, so a formally empty shell has one too.", "Energies are from the Fermi level, and states are counted down to −17 eV. A shell may have gaps between its marks, so its centre is a mean and needn't be a level. Weight in a distant band can pull a mark far out, and the centre too.", "Densities of states are of both spins, and are converged to about 5%, except beside narrow peaks and in dips. Those at the Fermi level are averaged over about 0.1 eV, so beside a steep edge they take in its tail.", "The rest of the states lies in shells that aren't named, such as most elements' outer s, or in no orbital, as between the atoms. Most metals' empty p shells aren't projected on, so their neighbours' counts and shares take in part of that weight.", "The empty d shell of Sr is projected on for the shares, and not for the counts.", "The d shells of Sr and Y are wide enough to take in part of the neighbours' states, so their weight in the filled states and at the Fermi level can be too high.", "These states are calculated without spin–orbit coupling, which would split In 5p."], "values": {"filled_shells": {"Y 4d": {"electrons_per_atom": 2.3, "centre_eV": -2.14, "lower_mark_eV": -5.7, "upper_mark_eV": -0.4}, "In 5s": {"electrons_per_atom": 1.2, "centre_eV": -5.2, "lower_mark_eV": -8.0, "upper_mark_eV": -1.8}, "In 5p": {"electrons_per_atom": 2.0, "centre_eV": -2.71, "lower_mark_eV": -6.8, "upper_mark_eV": -0.6}}, "states_at_the_fermi_level_per_eV_per_atom": 0.5, "mean_states_per_eV_per_atom_in_ranges_from_the_fermi_level": {"−1.5 to 0 eV": 0.52, "−0.3 to 0 eV": 0.43, "0 to 0.3 eV": 0.54, "0 to 1.5 eV": 0.46}, "shares_at_the_fermi_level_percent": {"In 5p": 50, "Y 4d": 18, "In 5s": 17, "Sr 4d": 11, "the rest": 3}, "states_at_the_fermi_level_per_eV_per_atom_of_its_element": {"Sr 4d": 0.46, "Y 4d": 0.73, "In 5s": 0.12, "In 5p": 0.33}}, "structure": {"cell": {"a": 4.711, "c": 9.425}, "sites": [["Sr", "1a", 0, 0, 0], ["Y", "1b", 0, 0, 0.5], ["In", "1c", 0.5, 0.5, 0], ["In", "1d", 0.5, 0.5, 0.5], ["In", "4i", 0, 0.5, 0.2585]], "relaxed_in": "r²SCAN", "starting_structure": "a calculated one from the Alexandria database"}, "ground_state": {"method": "r²SCAN", "program": "our DFT code", "energy_above_hull_meV_per_atom": 56, "magnetic_order": "none"}, "notes_on_the_results": {"notes": ["Within 1.5 eV of the Fermi level the density of states, per eV and atom and averaged over about 0.1 eV, is highest (0.71) at −1.45 eV. It stays above half of that from −2.38 to +0.38 eV, which reaches beyond those 1.5 eV. Within 1.5 eV of the Fermi level it is lowest (0.27) at +0.50 eV."]}, "run_times": {"this_property": ["Our DFT code, r²SCAN single point with density of states, 2 runs (8 atoms, 256 k-points, 1,372-point k-mesh for the density of states): 14 s each on 16 vCPUs (AMD EPYC).", "Of these, the runs added for the analysis of the shells (methods run: r²SCAN) used 3.7 vCPU-minutes.", "Of these, the runs added for the analysis of the Fermi level (methods run: r²SCAN) used 3.7 vCPU-minutes.", "A calculation may also rest on runs that weren't added for it."]}}